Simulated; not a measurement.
{"formula": "ScIrGaAl4", "space_group": "P4/mmm", "property": "optical response and colour of a metal", "method": {"name": "r²SCAN", "program": "dft", "known_error": "In our tests on 21 metals, its reflectance near 633 nm missed the measured one by 4 percentage points in the median, but by 19 to 28 in copper, TiN and AuAl₂, and in an earlier test by 38 in VN."}, "notes": ["The spectrum is that of independent particles, without local fields or spin–orbit coupling. The free electrons' damping isn't calculated, but taken as 0.1 eV. The transitions between bands are smeared by 0.1 eV, and their lifetimes, which would smooth peaks and dips, are left out.", "A reflectance is a flat surface's at normal incidence, and the colour is that of its mirror reflection in daylight. They and ε are means over polarisations. The film is free-standing and has that mean ε, and the sunlight is AM1.5G. The sphere is far smaller than the wavelength, and a value for a range is a mean over photon energy.", "The lowest plasmon is taken as the first energy at which ε₁ rises through zero with an ε₂ under 2, or under 5 if that zero is sharp. The strongest peak of energy loss can lie far higher. Over 8 eV ε₁ often grazes zero, so the plasmon can be many eV wide, and another zero could have counted. Its energy hasn't been tested against measurement."], "structure": {"cell": {"a": 4.207, "c": 6.68}, "sites": [["Sc", "1a", 0, 0, 0], ["Ir", "1b", 0, 0, 0.5], ["Ga", "1c", 0.5, 0.5, 0], ["Al", "4i", 0, 0.5, 0.2976]], "relaxed_in": "r²SCAN", "starting_structure": "a calculated one from the Open Quantum Materials Database"}, "values": {"unscreened_plasma_energy_of_free_electrons_eV": 4.58, "least_unscreened_plasma_energy_over_polarisations_eV": 3.48, "polarisation_of_plasmon_and_onset": "across c", "lowest_plasmon_eV": 16.62, "interband_onset_eV": null, "reflectance_percent": {"450 nm": 51, "550 nm": 50, "633 nm": 50, "650 nm": 49}, "permittivity_at_633_nm": {"ε1": 4.8, "ε2": 19}, "interband_ε2": {"0.5 eV": 30, "0.75 eV": 24, "1 eV": 22, "1.25 eV": 21, "1.5 eV": 19, "2 eV": 19, "3 eV": 13, "5 eV": 11}, "colour_CIELAB": {"L*": 76, "a*": 0, "b*": 1, "C*": 1}, "sunlight_absorbed_by_an_opaque_piece_percent": 46, "daylight_through_a_10_nm_film_percent": 24, "width_of_hyperbolic_range_eV": 0.0, "absorption_of_a_small_sphere_in_water_um2_per_um3": {"400 to 700 nm": 15, "700 to 1350 nm": 6.2}, "mean_interband_ε2_from_800_to_2500_nm": 23}, "ground_state": {"method": "r²SCAN", "program": "dft", "energy_above_hull_meV_per_atom": 2, "magnetic_order": "none"}, "notes_on_the_results": {"notes": ["The free electrons' plasma energy is 4.58 eV (5.0 across c and 3.5 along c). The plasmon is given for light polarised across c, where the crystal conducts best. That polarisation's ε₁ first rises through zero at 1.24 eV, but with an ε₂ of 20 that is too damped to count as a plasmon. The lowest zero that is sharp, or has little loss, is the plasmon at 16.62 eV.", "Up to 8 eV, the mean ε₂ of the transitions between bands has a local peak of 16 at 4.4 eV. For light polarised across c, the ε₂ of the transitions between bands is already over 1 at 0.3 eV, the lowest energy that is looked at, so no onset is given. A clear window, in which it stays under 1 just above the plasmon, is looked for only where the plasmon lies under 5 eV.", "At 633 nm, depending on the polarisation, it reflects 51% across c and 47% along c, a contrast of 4 points.", "Between 0.5 and 5 eV, a small sphere of it in water absorbs with its most prominent peak at 3.88 eV, where its cross-section for each volume is 32 μm² per μm³ and ε is −2.3 + 13i for the polarisation that absorbs most. By 5 eV that cross-section has risen further, to 48. The sphere's plasmon needs ε₁ near −3.5 and a small ε₂.", "From 3.13 eV to 4.49 eV, ε₁ is negative for one polarisation and positive for another, and that is the widest of several such stretches. But to count as hyperbolic it has to be larger in size than ε₂ in both, and no such range is 0.05 eV wide. Within that stretch it comes nearest at 3.50 eV, where ε is 2.7 + 11i across c and −3.5 + 15i along c."]}, "run_times": {"this_property": ["r²SCAN single point with independent-particle optics (7 atoms, 500 k-points, 74 bands, k·p interpolation between the k-points): 38 s on 4 vCPUs (AMD EPYC)."]}}